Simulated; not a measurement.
{"formula": "In2Se3", "space_group": "C2/m", "property": "orbital make-up of the electronic states", "method": {"name": "r²SCAN+rVV10, with Löwdin's projections of the states", "program": "our DFT code", "known_error": "In our tests on 61 crystals, our DFT code and VASP agreed within 0.05 eV on a centre and 1 point on a share nine times in ten, but another choice of orbitals often changes a share by 10 to 60% of itself, and typically moves a centre by 0.1 eV, or by 0.3 for an early metal's d and 0.7 for a metal's p."}, "notes": ["Our DFT code projects the states on free atoms' orbitals, made orthogonal by Löwdin's method, and our own script averages over energy, so counts and shares are approximate.", "A shell's centre is the mean energy of the middle 80% of its filled states, over all its element's atoms, and its marks are the means around their 10% and 90% points. Its count includes its share of the bonds, so a formally empty shell has one too.", "Energies are from the valence-band top, and states are counted down to −17 eV. A shell may have gaps between its marks, so its centre is a mean and needn't be a level. Weight in a distant band can pull a mark far out, and the centre too.", "The shares of the highest filled and the lowest empty state are means over any states that are degenerate with them. Those within 0.3 eV can differ, since a flatter band nearby can outweigh that state.", "The rest of the states lies in shells that aren't named, such as most elements' outer s, or in no orbital, as between the atoms.", "These states are calculated without spin–orbit coupling, which would split In 5p and Se 4p."], "caution": "The crystal's structure or ground state is in some doubt; see the notes after the results.", "values": {"filled_shells": {"In 5s": {"electrons_per_atom": 1.0, "centre_eV": -5.52, "lower_mark_eV": -11.1, "upper_mark_eV": -3.3}, "In 5p": {"electrons_per_atom": 1.6, "centre_eV": null, "lower_mark_eV": null, "upper_mark_eV": -1.3}, "Se 4p": {"electrons_per_atom": 4.5, "centre_eV": -2.02, "lower_mark_eV": -5.0, "upper_mark_eV": -0.4}}, "shares_within_0.3_eV_of_the_valence_band_top_percent": {"Se 4p": 97, "In 5p": 1, "the rest": 2}, "shares_within_0.3_eV_of_the_conduction_band_bottom_percent": {"Se 4p": 44, "In 5s": 42, "In 5p": 9, "the rest": 6}, "shares_of_the_highest_filled_state_percent": {"Se 4p": 98, "the rest": 2}, "shares_of_the_lowest_empty_state_percent": {"In 5s": 43, "Se 4p": 37, "In 5p": 13, "the rest": 7}}, "structure": {"cell": {"a": 6.817, "b": 11.848, "c": 6.868, "beta": 110.1}, "sites": [["In", "2a", 0, 0, 0], ["In", "2d", 0, 0.5, 0.5], ["In", "4g", 0, 0.347, 0], ["Se", "4i", 0.2486, 0, 0.7366], ["Se", "8j", 0.2447, 0.3376, 0.7663]], "relaxed_in": "r²SCAN+rVV10", "starting_structure": "a calculated one from the Alexandria database"}, "ground_state": {"method": "r²SCAN+rVV10", "program": "our DFT code", "energy_above_hull_meV_per_atom": 22, "magnetic_order": "none"}, "notes_on_the_results": {"notes": ["Part of In 5p lies far down, among the s bands, which pull its lower mark down to −12.8 eV, and can pull its centre too, which comes out at −5.42 eV, so neither is given as a value.", "The remaining notes are on the crystal's structure and ground state.", "The crystal lies 22 meV per atom above another structure of this formula, one built by analogy with a form of In₂S₃, in space group I4_1/amd.", "Another structure of this formula, a measured one (COD 2106380) in space group P6_1, lies 17 meV per atom below the crystal.", "At its size, the gap in r²SCAN+rVV10 is typically 20 to 40% too narrow, by our tests, and can be under half the real one."]}, "run_times": {"this_property": ["Our DFT code, r²SCAN+rVV10 single point with density of states (10 atoms, 5×5×5 k-mesh, 900-point k-mesh for the density of states): 49 s on 16 vCPUs (Intel Xeon)."]}}